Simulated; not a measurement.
{"formula": "Na3Tm2BiTe6", "space_group": "C2/m", "property": "relaxed structure and formation energy", "method": {"name": "r²SCAN+rVV10", "program": "Our DFT code, and our DFT code for spin–orbit coupling"}, "notes": ["A learned potential took the relaxation's first steps, and DFT finished it. No distortion of lower symmetry was looked for, except any that an order of spins or orbitals brings, so the crystal may be unstable against one.", "The values with spin–orbit coupling rest on a further run, with no atom moved. All the others leave it out. In our tests on four compounds of Pb, formation energies lay 0.12 eV per atom below measured enthalpies on average without the coupling, and 0.03 below with it.", "The hull is built from a list of measured and predicted phases of these elements, in the same method. Most of those were relaxed by a learned potential and then loosely by DFT, which in a few left the potential's cell as it was.", "A label such as Na1 counts that element's sites, in the structure's order.", "Our list of phases has no other structure of this formula, so none was compared.", "Tm is calculated as trivalent, with its 4f electrons held in the core, so their moment and levels are left out. Its PAW file is pslibrary's, regenerated with an added f projector that was set by agreement with VASP.", "Without spin–orbit coupling, the gap in r²SCAN+rVV10 of a compound of Pb, Bi or Po can be far wider than the real one, as it is in PbTe and Bi₂Te₃.", "With spin–orbit coupling a gap in r²SCAN+rVV10 is usually too narrow, so it needn't be nearer the real one than the gap without."], "structure": {"cell": {"a": 7.605, "b": 13.174, "c": 7.847, "beta": 108.85}, "sites": [["Na", "2a", 0, 0, 0], ["Na", "4g", 0, 0.3391, 0], ["Tm", "4h", 0, 0.1675, 0.5], ["Bi", "2d", 0, 0.5, 0.5], ["Te", "4i", 0.2366, 0, 0.7327], ["Te", "8j", 0.2487, 0.3298, 0.7347]], "relaxed_in": "r²SCAN+rVV10", "before_relaxation": {"source": "a calculated one from the Alexandria database", "space_group": "C2/m", "cell": {"a": 7.681, "b": 13.309, "c": 7.997, "beta": 108.71}, "sites": [["Na", "2a", 0, 0, 0], ["Na", "4g", 0, 0.3396, 0], ["Tm", "4h", 0, 0.1677, 0.5], ["Bi", "2d", 0, 0.5, 0.5], ["Te", "4i", 0.2352, 0, 0.7293], ["Te", "8j", 0.248, 0.3297, 0.7317]]}}, "values": {"formation_energy_eV_per_atom": -1.235, "energy_above_hull_meV_per_atom": 5, "band_gap_eV": 2.25, "gap_is_direct": false, "least_direct_gap_eV": 2.43, "density_g_per_cm3": 6.17, "volume_Å3_per_atom": 31.0, "magnetic_order_without_4f_moments": "none", "formation_energy_with_spin_orbit_eV_per_atom": -1.206, "band_gap_with_spin_orbit_eV": 1.48, "least_direct_gap_with_spin_orbit_eV": 1.5, "dimensions_of_bonding": 3, "is_polar": false, "nearest_neighbours_Å": {"Tm–Te": 3.05, "Bi–Te": 3.12, "Na–Te": 3.17}, "neighbours": {"Na1": "6 Te (2 at 3.17 and 4 at 3.23 Å) [NaTe₆ octahedron, angles 85 to 95°]", "Na2": "6 Te (2 at 3.19, 2 at 3.22 and 2 at 3.24 Å) [NaTe₆ octahedron, angles 85 to 97°]", "Tm": "6 Te at 3.05 Å [TmTe₆ octahedron]", "Bi": "6 Te at 3.12 Å [BiTe₆ octahedron]", "Te1": "2 Tm at 3.05 Å, 1 Bi at 3.12 Å and 3 Na (1 at 3.17 and 2 at 3.19 Å)", "Te2": "2 Tm at 3.05 Å, 1 Bi at 3.12 Å and 3 Na (1 at 3.22, 1 at 3.23 and 1 at 3.24 Å)"}, "lowest_mixture_of_other_formulas": [{"formula": "NaTmTe2", "space_group": "R-3m", "share_of_atoms": 0.667, "formation_energy_eV_per_atom": -1.539, "structure_is_by_analogy": true}, {"formula": "NaBiTe2", "space_group": "R-3m", "share_of_atoms": 0.333, "formation_energy_eV_per_atom": -0.643, "structure_is_from": "the Materials Project"}], "energy_above_that_mixture_meV_per_atom": 5}, "notes_on_the_results": {"notes": ["Through its 6 Te, each Na shares edges with 6 Na, 4 Tm and 2 Bi, and corners with 4 Tm and 2 Bi. Through its 6 Te, Tm shares edges with 6 Na, 3 Tm and 3 Bi, and corners with 6 Na. Through its 6 Te, Bi shares edges with 6 Na and 6 Tm, and corners with 6 Na.", "The formation energy is relative to bcc Na, hcp Tm (with weak ferromagnetic 5d moments in r²SCAN+rVV10; another order or stacking of that metal may lie slightly lower), rhombohedral Bi and trigonal Te.", "Formation energies here have false steps from one lanthanide to the next. The energy above the hull mostly cancels these steps. These calculations overstate the lanthanides' contraction. In our r²SCAN tests against measured cells, insulators' volumes were typically 2% too large with Pr or Nd and 1 to 2% too small with Dy to Tm, against 0.5% too large with Y, La or Lu. Tm's empty 4f level may really lie below the conduction band, and narrow the gap.", "No moments survive from a start with parallel spins.", "The band gap is indirect, from a point near k = (0.08, 0, −0.15) to the zone-boundary point k = (0, 1, 0). The least direct gap lies at the zone-boundary point k = (0, 1, 0). Here k is in the reciprocal axes of the conventional cell.", "The earlier builds can't add it with PAW files that hold 4f electrons in the core. The two runs' gaps are 1.46 eV with the coupling and 2.24 eV without it, and the gap that is given adds that change to the ground state's own."], "on_the_method": {"known_error": "On compounds with a large volume per atom in our tests, it missed measured formation enthalpies by 0.06 eV per atom and volumes by 1.7% on average. Its competing phases and elements may have used any of our builds. Put on one zero, their energies agreed within 0.13 meV per atom in nine of ten, but about one magnetic run in fifty ended in another state."}}, "run_times": {"relaxation_and_ground_state": ["The learned potential PET-OMat, first guess at the structure, which DFT may not use (12 atoms): 11 s on 4 vCPUs (AMD EPYC).", "Our DFT code, r²SCAN+rVV10 single point (12 atoms, 3×3×3 k-mesh, spin-polarised): 21 s on 4 vCPUs (Intel Xeon).", "Our DFT code, r²SCAN+rVV10 single point (12 atoms, 108 k-points): 10 s on 16 vCPUs (Intel Xeon).", "Our DFT code, r²SCAN+rVV10 relaxation (12 atoms, 3×3×3 k-mesh, 5 steps): 12 s on 16 vCPUs (Intel Xeon).", "Our DFT code, r²SCAN+rVV10 single point with band energies, 2 runs (12 atoms, 3×3×3 k-mesh): 10 s (bands at 69 k-points) and 12 s (bands at 33 k-points) on 16 vCPUs (Intel Xeon).", "Our DFT code, r²SCAN+rVV10 single point with band energies (12 atoms, 3×3×3 k-mesh, bands at 15 k-points): 26 s on 4 vCPUs (Intel Xeon).", "Our DFT code, r²SCAN+rVV10 single point with band energies (12 atoms, 3×3×3 k-mesh, bands at 12 k-points): 25 s on 4 vCPUs (Intel Xeon).", "Our DFT code, r²SCAN+rVV10+SOC single point with band energies (12 atoms, 3×3×3 k-mesh, bands at 12 k-points, with a search for the band edges over many further k-points): 90 s on 4 vCPUs (Intel Xeon).", "Together these used 23 vCPU-minutes."]}}